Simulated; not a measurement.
{"formula": "LaMo2SbO9", "space_group": "C2/c", "property": "effective masses", "method": {"name": "r²SCAN without spin–orbit coupling or phonons, as the bare bands' conductivity masses, averaged over each edge's carriers at 300 K", "program": "The DFT code and BoltzTraP2 26.3.1"}, "notes": ["A carrier's mass is the harmonic mean over directions.", "The distance to the next band is the least at one k-point, among the states within 0.1 eV of the edge.", "A density-of-states mass gives the effective density of states at 300 K, and can lie under the conductivity mass where a band isn't parabolic.", "Coordinates of k are in the reciprocal axes of the conventional cell.", "The remaining notes are on the crystal's structure and ground state.", "In a wide-gap oxide of Ti, V, Nb, Ta, Mo or W, the gap in r²SCAN is typically 0 to 15% below the measured edge of absorption, by our tests."], "caution": "Some of these results are doubtful; see the notes after them.", "values": {"electron_mass_mₑ": 4.0, "electron_masses_by_direction_mₑ": {"at 14° from a": 3.2, "at 14° from the normal to the ab plane": 3.7, "along b": 6.3}, "electron_density_of_states_mass_mₑ": 4.4, "effective_density_of_conduction_states_at_300_K_per_cm3": 2.3e+20, "conduction_bottom_at": "near k = (0.4, 0, 0.15)", "distance_to_the_next_conduction_band_eV": 0.0, "hole_mass_mₑ": 9.5, "hole_masses_by_direction_mₑ": {"at 18° from c": 5.1, "at 18° from the normal to the bc plane": 16, "along b": 19}, "hole_density_of_states_mass_mₑ": 5.7, "effective_density_of_valence_states_at_300_K_per_cm3": 3.4e+20, "valence_top_at": "Γ", "distance_to_the_next_valence_band_eV": 0.0}, "structure": {"cell": {"a": 13.22, "b": 14.628, "c": 11.025, "beta": 123.44}, "sites": [["La", "4e", 0, 0.1233, 0.25], ["La", "4e", 0, 0.676, 0.25], ["Mo", "8f", 0.1553, 0.1054, 0.0285], ["Mo", "8f", 0.2487, 0.1861, 0.6981], ["Sb", "8f", 0.1337, 0.4872, 0.5378], ["O", "8f", 0.0179, 0.4439, 0.5985], ["O", "8f", 0.0776, 0.0192, 0.9018], ["O", "8f", 0.0879, 0.2105, 0.9456], ["O", "8f", 0.1256, 0.2623, 0.2847], ["O", "8f", 0.1444, 0.0862, 0.1792], ["O", "8f", 0.1431, 0.1588, 0.5165], ["O", "8f", 0.1824, 0.2634, 0.7563], ["O", "8f", 0.1915, 0.4083, 0.9286], ["O", "8f", 0.202, 0.4189, 0.1944]], "relaxed_in": "r²SCAN", "starting_structure": "a calculated one from the Materials Project"}, "ground_state": {"method": "r²SCAN", "program": "dft", "energy_above_hull_meV_per_atom": 0, "magnetic_order": "none"}, "notes_on_the_results": {"on_the_method": {"known_error": "We have no test on bands as narrow as its electrons' and holes', whose masses depend strongly on the functional, and whose real carriers often hop as small polarons."}}, "run_times": {"this_property": ["r²SCAN single point with band energies, 6 runs (52 atoms, 12 k-points): from 13 s (bands at 1 k-point) to 2.9 min (bands at 320 k-points) on 16 vCPUs (AMD EPYC), summing to 9.5 min.", "BoltzTraP2, band interpolation and Boltzmann transport (52 atoms, 15 bands, 207 irreducible k-points): 5 s on 4 vCPUs (AMD EPYC).", "Together these used 2.5 vCPU-hours."]}}